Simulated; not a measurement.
{"formula": "Rb3Nd2PmS6", "space_group": "C2/m", "property": "refractive index and optical absorption", "method": {"name": "r²SCAN+rVV10 by independent particles, moved to HSE06's gap, without excitons, local fields, phonons or spin–orbit coupling", "program": "our DFT code", "known_error": "We have no test with 4f electrons held in the core, and in our tests on 54 other crystals with direct gaps over 1.2 eV, it missed the refractive index measured below the gap by 3% on average."}, "notes": ["The 4f electrons of Nd and Pm are held in the core, so every transition from or to them is missing, and the real crystal can absorb light below these onsets.", "The onsets share the error of HSE06's gap. In our tests on six semiconductors with 4f electrons in the core, HSE06's gap was narrower than the measured one, mostly an edge of absorption, by 0.35 eV on average and by up to 0.6.", "Coordinates of k are in the reciprocal axes of the conventional cell.", "The remaining notes are on the crystal's structure and ground state.", "Nd and Pm are calculated as trivalent, with their 4f electrons held in the core, so those moments and levels are left out. Their PAW files are pslibrary's, regenerated with an added f projector that was set by agreement with VASP.", "The gap in r²SCAN+rVV10 is usually too narrow, but the 4f levels that are left out, above all Pr's and Tb's, can really lie inside a wide gap, and make the real one narrower still."], "structure": {"cell": {"a": 7.244, "b": 12.547, "c": 8.003, "beta": 107.57}, "sites": [["Rb", "2a", 0, 0, 0], ["Rb", "4g", 0, 0.3328, 0], ["Nd", "4h", 0, 0.1665, 0.5], ["Pm", "2d", 0, 0.5, 0.5], ["S", "4i", 0.2352, 0, 0.7], ["S", "8j", 0.2322, 0.3343, 0.6996]], "relaxed_in": "r²SCAN+rVV10", "starting_structure": "a calculated one from the Alexandria database"}, "values": {"refractive_index_at_long_wavelengths": 2.16, "electronic_permittivity": 4.66, "refractive_index_at_589_nm": 2.27, "refractive_index_at_589_nm_by_polarisation": {"perpendicular to the ab plane": 2.18, "along a": 2.31, "along b": 2.31}, "birefringence_at_long_wavelengths": 0.105, "birefringence_at_589_nm": 0.133, "abbe_number": 14, "onset_of_direct_absorption_at_1_per_μm_eV": 3.59, "onset_above_band_gap_eV": 0.46, "onset_of_direct_absorption_at_10_per_μm_eV": 3.69, "direct_absorption_at_589_nm_per_μm": 0, "efficiency_of_an_ideal_solar_cell_0.5_μm_thick_by_direct_absorption_percent": 0.8}, "ground_state": {"method": "r²SCAN+rVV10", "program": "our DFT code", "energy_above_hull_meV_per_atom": 0, "magnetic_order_without_4f_moments": "none"}, "notes_on_the_results": {"notes": ["Every transition is moved up by 0.62 eV, which makes the least direct gap 3.43 eV, as in HSE06. The band gap in HSE06 is 3.13 eV, and without phonons nothing is absorbed between the two.", "The transition across r²SCAN+rVV10's least direct gap, at a point near k = (0.5, 0.39, −0.47), is forbidden or nearly so: its Kane energy 2|p|²/m is under 0.01 eV. The first transition at that point whose mean Kane energy is 1 eV or more lies 0.20 eV higher.", "The polarisations' onsets lie close together: their spread, from where one reaches 1 per μm to where all do, is 0.02 eV.", "Up to 10 eV, the mean ε₂, smoothed by 0.1 eV, has peaks of 6.2 at 4.4 eV and 8.0 at 7.1 eV.", "Sunlight (AM1.5G) offers 1.3 mA/cm² above the band gap of 3.13 eV, of which a film 500 nm thick on a mirror, with no reflection at its front, absorbs 0.3 by direct transitions. With only the radiative loss of a perfect absorber with that gap, a film's efficiency would be 0.8%. With so indirect a gap a real film also absorbs with a phonon's help, as silicon does, and could be far more efficient."]}, "run_times": {"this_property": ["Our DFT code, HSE06 single point with band energies (12 atoms, 30 k-points, bands at 6 k-points): 3.4 min on 16 vCPUs (Intel Xeon).", "Our DFT code, r²SCAN+rVV10 single point with independent-particle optics (12 atoms, 48 k-points, 125 bands, k·p interpolation between the k-points): 3.5 min on 4 vCPUs (Intel Xeon).", "Our DFT code, r²SCAN+rVV10 single point with independent-particle optics (12 atoms, 48 k-points, 1 k-point for the optics, 42 empty bands): 42 s on 4 vCPUs (Intel Xeon).", "Together these used 71 vCPU-minutes."]}}